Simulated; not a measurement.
{"formula": "La23Mg4Ni7", "space_group": "P6_3mc", "property": "orbital make-up of the electronic states", "method": {"name": "r²SCAN, with Löwdin's projections of the states", "program": "our DFT code", "known_error": "In our tests on 61 crystals, our DFT code and VASP agreed within 0.05 eV on a centre and 1 point on a share nine times in ten, but another choice of orbitals often changes a share by 10 to 60% of itself, and typically moves a centre by 0.1 eV, or by 0.3 for an early metal's d and 0.7 for a metal's p."}, "notes": ["Our DFT code projects the states on free atoms' orbitals, made orthogonal by Löwdin's method, and our own script averages over energy, so counts and shares are approximate.", "A shell's centre is the mean energy of the middle 80% of its filled states, over all its element's atoms, and its marks are the means around their 10% and 90% points. Its count includes its share of the bonds, so a formally empty shell has one too.", "Energies are from the Fermi level, and states are counted down to −12 eV, or −17 for La 5d. A shell may have gaps between its marks, so its centre is a mean and needn't be a level. Weight in a distant band can pull a mark far out, and the centre too.", "Densities of states are of both spins, and are converged to about 5%, except beside narrow peaks and in dips. Those at the Fermi level are averaged over about 0.1 eV, so beside a steep edge they take in its tail.", "The rest of the states lies in shells that aren't named, such as most elements' outer s, or in no orbital, as between the atoms. Most metals' empty p shells aren't projected on, so their neighbours' counts and shares take in part of that weight.", "The d shell of La is wide enough to take in part of the neighbours' states, so its weight in the filled states and at the Fermi level can be too high.", "The f shell of La is empty in the free atom, so its count is mixed in from other states, and its weight in the filled states and at the Fermi level depends much on the projection."], "values": {"filled_shells": {"La 5d": {"electrons_per_atom": 2.4, "centre_eV": -1.26, "lower_mark_eV": -2.8, "upper_mark_eV": -0.2}, "La 4f": {"electrons_per_atom": 0.1, "centre_eV": -1.11, "lower_mark_eV": -2.4, "upper_mark_eV": -0.1}, "Ni 3d": {"electrons_per_atom": 8.8, "centre_eV": -2.07, "lower_mark_eV": -2.4, "upper_mark_eV": -1.6}}, "states_at_the_fermi_level_per_eV_per_atom": 1.05, "mean_states_per_eV_per_atom_in_ranges_from_the_fermi_level": {"−1.5 to 0 eV": 1.02, "−0.3 to 0 eV": 1.12, "0 to 0.3 eV": 0.97, "0 to 1.5 eV": 1.43}, "shares_at_the_fermi_level_percent": {"La 5d": 71, "La 4f": 7, "Ni 3d": 6, "the rest": 16}, "states_at_the_fermi_level_per_eV_per_atom_of_its_element": {"La 5d": 1.11, "La 4f": 0.1, "Ni 3d": 0.3}}, "structure": {"cell": {"a": 10.117, "c": 22.922}, "sites": [["La", "2a", 0, 0, 0], ["La", "2b", "1/3", "2/3", 0.151], ["La", "6c", 0.1283, 0.8717, 0.1319], ["La", "6c", 0.2059, 0.7941, 0.2844], ["La", "6c", 0.2058, 0.7942, 0.7209], ["La", "6c", 0.207, 0.793, 0.4518], ["La", "6c", 0.2133, 0.7867, 0.9949], ["La", "6c", 0.4589, 0.5411, 0.8564], ["La", "6c", 0.4607, 0.5393, 0.5899], ["Mg", "2a", 0, 0, 0.2516], ["Mg", "6c", 0.1039, 0.8961, 0.8648], ["Ni", "2b", "1/3", "2/3", 0.3667], ["Ni", "6c", 0.1431, 0.8569, 0.5643], ["Ni", "6c", 0.4807, 0.5193, 0.2165]], "relaxed_in": "r²SCAN", "starting_structure": "a calculated one from the Materials Project"}, "ground_state": {"method": "r²SCAN", "program": "our DFT code", "energy_above_hull_meV_per_atom": 0, "magnetic_order": "none"}, "notes_on_the_results": {"notes": ["Within 1.5 eV of the Fermi level the density of states, per eV and atom and averaged over about 0.1 eV, is highest (1.99) at the upper end of that range. Within 1.5 eV of the Fermi level it is lowest (0.69) at the lower end of that range."]}, "run_times": {"this_property": ["Our DFT code, r²SCAN single point with density of states (68 atoms, 48 k-points, 192-point k-mesh for the density of states): 30 min on 16 vCPUs (AMD EPYC)."]}}